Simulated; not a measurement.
{"formula": "Ag2SnTe2Se", "space_group": "Cmc2_1", "property": "infrared spectrum", "method": {"name": "r²SCAN+rVV10, from the harmonic vibrations at Γ and the Born charges, with the response to a field in r²SCAN", "program": "dft", "known_error": "In our tests of r²SCAN on 200 measured infrared and Raman lines of 41 crystals, half of the frequencies were within 1.6% and nine in ten within 7%, soft ones worst, but no intensity was compared with a measurement."}, "notes": ["By symmetry, the optical modes are 8A2, seen in Raman spectra alone; and 9A1 + 7B1 + 9B2, seen in both Raman and infrared spectra.", "Only a few kinds of bond are examined in naming a mode's motion, so it may also stretch others.", "The lines are at their harmonic, transverse frequencies. Stability away from Γ wasn't calculated. Intensities are areas, averaged over directions and for a mole of the formula as it's written. A relative one has the largest as 100, and is null where symmetry forbids the line. Brackets give the direction of the field that is absorbed. Only the main shares of the kinetic energy are given.", "The remaining notes are on the crystal's structure and ground state.", "The ground state's two gaps alone don't show whether spin–orbit coupling has inverted the bands.", "r²SCAN+rVV10 puts Cu's and Ag's filled d levels too high, so such a compound's gap is typically 0.6 to 1.1 eV too narrow, and can close."], "caution": "Some of these results are doubtful; see the notes after them.", "structure": {"cell": {"a": 13.449, "b": 7.629, "c": 7.246}, "sites": [["Ag", "8b", 0.1559, 0.1683, 0], ["Sn", "4a", 0, 0.3402, 0.494], ["Te", "8b", 0.1681, 0.1746, 0.379], ["Se", "4a", 0, 0.3385, 0.8631]], "relaxed_in": "r²SCAN+rVV10", "starting_structure": "a calculated one from the Alexandria database"}, "values": {"infrared_active_lines": 25, "strongest_line_cm-1": null}, "ground_state": {"method": "r²SCAN+rVV10", "program": "dft", "energy_above_hull_meV_per_atom": 58, "magnetic_order": "none"}, "notes_on_the_results": {"notes": ["In r²SCAN+rVV10 the least direct gap is only 0.18 eV, under our limit of 0.3 eV, below which the response to a field may not be converged. So the spectrum's numbers are only as calculated, and none but the number of lines counts as a value.", "The Born charges, as means over directions and each element's atoms, are 1.14 for Ag, 3.05 for Sn, −1.47 for Te and −2.38 for Se. A line's dipole needn't follow from the mean Born charges, since their principal values run from −1.99 to −1.14 for Te and from −4.50 to −1.27 for Se.", "The lowest frequency is too near zero to tell whether the crystal would distort, since for such a vibration a real one under 20 cm⁻¹ can't be told from an imaginary one.", "The highest longitudinal wave lies at 209 cm⁻¹.", "Spin–orbit coupling more than halves the gap in r²SCAN+rVV10, so these values, which leave it out, may be far off."]}, "run_times": {"this_property": ["r²SCAN+rVV10 finite-difference Γ-point phonons with their ground state (12 atoms, 5×5×5 k-mesh): 13 s on one H100 GPU.", "r²SCAN DFPT permittivity and Born charges with their ground state (12 atoms, 5×5×5 k-mesh, 576-point k-mesh for the density and further k-points of its own for the field's response): 3.0 min on 16 vCPUs (AMD EPYC).", "Together these used 48 vCPU-minutes and 13 s of an H100."]}}